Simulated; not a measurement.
{"fragment": "CCCCC", "formula": "C5", "face": "η₂-CuAl(001)", "about": "Part of a network of reactions for the thermal atomic layer deposition of CuAl on itself. The slab was cut from the crystal at rev-vdW-DF2's lattice (a = 12.064, b = 4.085, c = 6.914 Å), and is 11.3 Å thick, with its lowest 70% of atoms held and Al and Cu outermost. That cell is monoclinic, with β = 124.9°. In rev-vdW-DF2 it had the lowest surface energy of 43 endings of 6 low-index faces that aren't polar, each in its smallest cell, at chemical potentials midway between those of the film's equilibria with its two neighbouring solids. In rev-vdW-DF2's tests of this slab with Cl, CO and an adatom, a finer k-mesh than the energies' moved an energy of adsorption by up to 0.02 eV (1.6%), a wider cell (where the site was the same) by 0.01 eV (1.1%), and more held layers by 0.05 eV (3.6%), where the percentages are of those energies' mean size. The film is taken to be this form of the crystal, though it may grow in another, or be amorphous.", "method": "Plane-wave PAW DFT. rev-vdW-DF2 made the structures and vibrations, from starts that learned potentials proposed, and r²SCAN+rVV10, optB88-vdW and RPBE are single points on those structures. optB88-vdW is close kin to rev-vdW-DF2, so their agreement shows little, and RPBE has no dispersion, so it binds large fragments too weakly. A star marks what is adsorbed. Each fragment is alone in its cell on a clean face, where a film that grows is crowded and rough. Energies are electronic, with no zero-point energy unless they say so. The slab is Al60Cu55, with its lowest 80 atoms held, in a cell of 1.23 nm² by 27.5 Å, with a dipole correction. Its k-mesh is 2×2 shifted for structures and 3×3 shifted for energies, which are extrapolated from a Gaussian smearing of 0.2 eV. Each energy had a search for lower electronic states. rev-vdW-DF2's also tested for a magnet, and the other methods have spin only where it found one. Free molecules and solids were relaxed in rev-vdW-DF2 too, in cells and meshes of their own, and each method has one cutoff for them and the slab. Atoms count as bonded within 1.22 times the sum of their covalent radii plus 0.1 Å, and hollows of different stacking aren't told apart. Wavenumbers are with the slab held still, so by the reduced mass the stretch of a bond to one of its atoms is too low, by up to about half where that atom is much the lighter.", "search": "The learned potential PET-MAD relaxed 112 starts, which were made by docking it at random sites. It then tried 96 changes to the lowest. Another learned potential relaxed 144 more starts. DFT relaxed 5 of the proposed structures.", "known_errors": ["Against 9 binding energies of H, O and small molecules on Ru, Rh and Ir, derived from measurements, the mean absolute error was 0.33 eV (29% of the mean size) in rev-vdW-DF2, 0.49 (43%) in r²SCAN+rVV10, 0.33 (29%) in optB88-vdW and 0.29 (25%) in RPBE. In rev-vdW-DF2, all of them were too strong. RPBE's error is mostly that of NH₃ and two alkanes, which it binds too weakly or not at all. In rev-vdW-DF2, 7 differences between them of over 0.2 eV (0.61 on average) were 25% off, and 100% had the right sign. So rev-vdW-DF2 missed our pass mark (0.2 eV and 25%, with differences under 50% off and 85% right in sign). Trends between faces are barely tested. No measured case had a halogen, a precursor or a large ligand, or was on Mo or a compound.", "No measured case had B, Si, P, a bare cluster or a C–C scission, and the error in an energy of formation grows with each atom.", "A random 75 early fragments were searched again, about three times as hard and from another seed. In rev-vdW-DF2 that found a state over 0.1 eV lower (3% of a mean formation energy) in 6 of them, by at most 0.8 eV. The larger ones among them had had about 50 to 65 starts on PET-MAD, where later ones have 112."], "first_starts_that_became_something_else_on_PET-MAD": {"cyclo[C(CC)CC]*": 1}, "formation_energy_eV": {"reaction": "5 CH4(g) → CCCCC* + 10 H2(g)", "rev-vdW-DF2": 9.35, "r²SCAN+rVV10": 10.6, "optB88-vdW": 8.97, "RPBE": 10.55, "range": "1.63 eV, 17% of their mean size (1.63 eV without RPBE)", "signs": "agree"}, "formation_energy_per_atom_eV": {"rev-vdW-DF2": 1.87, "r²SCAN+rVV10": 2.12, "optB88-vdW": 1.79, "RPBE": 2.11}, "in_rev-vdW-DF2": {"bonded": "C to 2 Al (×2); C to 1 Al (×3)", "bonds_to_the_slab_Å": {"C1–Al(s)": [2.06, 2.09], "C2–Al(s)": [2.55], "C3–Al(s)": [2.06], "C4–Al(s)": [2.55], "C5–Al(s)": [2.06, 2.09]}, "own_bonds_Å": {"C1–C2": 1.29, "C2–C3": 1.35, "C3–C4": 1.35, "C4–C5": 1.29}, "bader_charge_e": -3.03, "bader_charges_e": {"C1": -0.96, "C2": -0.32, "C3": -0.47, "C4": -0.32, "C5": -0.96}, "work_function_eV": {"clean": 4.09, "with_it": 4.7}, "largest_move_of_a_slab_atom_Å": 0.62, "poses_and_their_eV_above_it_on_the_structures_mesh": [["C to 2 Al (×2); C to 1 Al (×3)", 0.0], ["C to 2 Al; C to 1 Al (×3)", 0.32], ["C to 1 Al and 1 Cu (×2); C to 1 Al", 0.65], ["C to 1 Al and 1 Cu; C to 1 Al (×2); C to 2 Al and 2 Cu", 0.67]], "structure_Å": "C1 0.00 0.00 1.58; C2 -1.13 0.50 1.95; C3 -2.41 0.90 1.82; C4 -3.38 1.83 1.95; C5 -4.37 2.58 1.58; Al(s) 0.38 1.48 0.15; Al(s) 0.55 -1.60 0.41; Al(s) -2.93 0.04 0.03; Al(s) -3.26 3.63 0.15; Al(s) -6.04 2.29 0.41"}, "run_times": ["a search for a fragment's poses with the learned potential PET-MAD (120 atoms): 803 s on 16 vCPUs (AMD EPYC).", "relaxations with a learned potential, and not DFT (120 atoms): 20 s on one shared H100.", "rev-vdW-DF2 relaxation of a slab, 6 runs (115 to 120 atoms): 81 to 285 s each on 16 vCPUs (AMD EPYC, Intel Xeon).", "rev-vdW-DF2 single point on a slab, with a search for lower electronic states, 3 runs (115 to 120 atoms): 61 to 696 s each on 16 vCPUs (AMD EPYC, Intel Xeon).", "r²SCAN+rVV10 single point on a slab, with a search for lower electronic states, 2 runs (115 to 120 atoms): 171 to 265 s each on 16 vCPUs (AMD EPYC, Intel Xeon).", "optB88-vdW single point on a slab, with a search for lower electronic states, 2 runs (115 to 120 atoms): 59 to 266 s each on 16 vCPUs (AMD EPYC, Intel Xeon).", "RPBE single point on a slab, with a search for lower electronic states, 2 runs (115 to 120 atoms): 43 to 172 s each on 16 vCPUs (AMD EPYC, Intel Xeon).", "rev-vdW-DF2 force constants of an adsorbate by finite differences in the DFT code (120 atoms): 2,072 s on 16 vCPUs (Intel Xeon)."]}